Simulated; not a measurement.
{"formula": "CaAg2Te2", "space_group": "P-3m1", "property": "Seebeck coefficient against doping and temperature", "of": {"carriers": "holes"}, "method": {"name": "Boltzmann equation at a constant relaxation time, on r²SCAN's bands with spin–orbit coupling and without rVV10", "program": "The DFT code and BoltzTraP2 26.3.1", "known_error": "In our only tests with gaps over 1 eV in r²SCAN, on three oxides and TiCoSb, whose gaps reach 2.2 eV, it fell short of all 14 measured coefficients, typically by a third."}, "notes": ["BoltzTraP2 interpolated the bands from 86 k-points that symmetry leaves distinct, and misses further points near the edges by about 1 meV.", "Each mass is that of one parabolic band with as many holes and the same conductivity or Seebeck coefficient.", "The values without an axis are for grains of all orientations side by side.", "While one sign of carrier conducts, the coefficient depends on how the relaxation time changes with energy, and not on its length. The second set of values has scattering in proportion to the density of states, which in doped crystals missed measurements by more, nearly always falling short, and sometimes had the wrong sign.", "Doping only moves the Fermi level in the static crystal's bands, which is crude at 10²¹ per cm³. Phonon drag and polarons are left out, and whether the crystal can be so doped or so heated isn't calculated.", "The remaining notes are on the crystal's structure and ground state.", "r²SCAN+rVV10 puts Cu's and Ag's filled d levels too high, so such a compound's gap is typically 0.6 to 1.1 eV too narrow, and can close.", "With spin–orbit coupling a gap in r²SCAN+rVV10 is usually too narrow, so it needn't be nearer the real one than the gap without."], "structure": {"cell": {"a": 4.551, "c": 7.538}, "sites": [["Ag", "2d", "1/3", "2/3", 0.392], ["Ca", "1a", 0, 0, 0], ["Te", "2d", "1/3", "2/3", 0.7676]], "relaxed_in": "r²SCAN+rVV10", "starting_structure": "a calculated one from the Alexandria database"}, "values": {"net_doping_per_cm3": [1e+18, 1e+19, 1e+20, 1e+21], "seebeck_coefficient_microvolt_per_K": {"300 K": [364, 190, 112, 31], "600 K": [531, 340, 188, 62], "900 K": [617, 422, 241, 91]}, "seebeck_coefficient_with_scattering_by_density_of_states_microvolt_per_K": {"300 K": [278, 98, 26, 12], "600 K": [402, 211, 82, 27], "900 K": [488, 296, 137, 43]}, "seebeck_coefficient_by_axis_microvolt_per_K": {"a": {"300 K": [350, 171, 93, 34], "600 K": [505, 316, 174, 66], "900 K": [602, 408, 234, 95]}, "c": {"300 K": [433, 262, 141, 28], "600 K": [587, 392, 207, 57], "900 K": [642, 445, 251, 85]}}, "conductivity_over_relaxation_time_1e18_per_ohm_m_s": {"300 K": [0.07, 0.61, 4.0, 37], "600 K": [0.048, 0.46, 4.1, 36], "900 K": [0.042, 0.42, 4.0, 35]}, "conductivity_over_relaxation_time_by_axis_1e18_per_ohm_m_s": {"a": {"300 K": [0.086, 0.73, 3.7, 33], "600 K": [0.049, 0.47, 3.6, 32], "900 K": [0.039, 0.39, 3.5, 31]}, "c": {"300 K": [0.037, 0.38, 4.7, 46], "600 K": [0.045, 0.46, 4.9, 45], "900 K": [0.047, 0.48, 4.9, 43]}}, "undoped_seebeck_coefficient_microvolt_per_K": {"900 K": -390}, "undoped_seebeck_coefficient_with_scattering_by_density_of_states_microvolt_per_K": {"900 K": -690}, "undoped_seebeck_coefficient_by_axis_microvolt_per_K": {"a": {"900 K": -328}, "c": {"900 K": -465}}, "undoped_conductivity_over_relaxation_time_1e18_per_ohm_m_s": {"900 K": 0.0013}, "undoped_conductivity_over_relaxation_time_by_axis_1e18_per_ohm_m_s": {"a": {"900 K": 0.0011}, "c": {"900 K": 0.0017}}, "undoped_carriers_of_each_sign_per_cm3": {"900 K": 7300000000000000.0}, "fermi_level_below_the_valence_band_top_eV": {"300 K": [-0.04, 0.03, 0.13, 0.4], "600 K": [-0.17, -0.05, 0.1, 0.39], "900 K": [-0.32, -0.14, 0.05, 0.37]}, "conductivity_mass_in_electron_masses": {"300 K": [0.4, 0.46, 0.7, 0.76], "600 K": [0.59, 0.61, 0.69, 0.77], "900 K": [0.67, 0.68, 0.71, 0.8]}, "seebeck_mass_in_electron_masses": {"300 K": [0.37, 0.41, 0.89, 1.0], "600 K": [0.67, 0.7, 0.93, 1.1], "900 K": [0.87, 0.89, 0.98, 1.1]}, "highest_power_factor_over_relaxation_time_1e10_W_per_m_K2_s": {"300 K": 6.3, "600 K": 18, "900 K": 32}, "doping_at_that_power_factor_per_cm3": {"300 K": 2e+20, "600 K": 3e+20, "900 K": 5e+20}, "seebeck_coefficient_at_that_power_factor_microvolt_per_K": {"300 K": 85, "600 K": 121, "900 K": 136}, "with_a_coefficient_of_at_least_100_microvolt_per_K": {"highest_power_factor_over_relaxation_time_1e10_W_per_m_K2_s": {"300 K": 5.9}, "doping_at_that_power_factor_per_cm3": {"300 K": 1e+20}, "seebeck_coefficient_at_that_power_factor_microvolt_per_K": {"300 K": 101}}, "gap_of_these_bands_eV": 1.27}, "ground_state": {"method": "r²SCAN+rVV10", "program": "dft", "energy_above_hull_meV_per_atom": 23, "magnetic_order": "none"}, "notes_on_the_results": {"notes": ["The bands have a gap of 1.27 eV, against a gap of 1.50 eV without spin–orbit coupling.", "Within 0.3 eV of their top, the valence bands have maxima at Γ (one valley) and at Γ (one valley, 0.15 eV lower).", "The undoped values hang on the gap, and the coefficient above all on the assumption that electrons and holes have the same relaxation time. At 900 K they hold only for a perfect crystal, since a real one's defects can outnumber so few carriers. At 300 and 600 K the gap is too wide for the sums to give them.", "The highest power factor is sought among the dopings of 10¹⁷ to 10²¹ per cm³ that give the coefficient the carriers' own sign, and leave the Fermi level within 0.5 eV of the gap. At 300 K its coefficient is under 100 μV/K in size, so the carriers' own conduction of heat would leave a poor thermoelectric."]}, "run_times": {"this_property": ["r²SCAN single point, 2 runs (5 atoms): 5 s (75 k-points) and 7 s (320 k-points) on 4 vCPUs (AMD EPYC).", "r²SCAN single point with band energies, 2 runs (5 atoms, 75 k-points): 6 s (bands at 7 k-points) and 9 s (bands at 68 k-points) on 4 vCPUs (AMD EPYC).", "r²SCAN+SOC single point with band energies, 3 runs (5 atoms, 75 k-points): from 9 s (bands at 4 k-points) to 16 s (bands at 40 k-points) on 4 vCPUs (AMD EPYC), summing to 36 s.", "r²SCAN+SOC single point with band energies (5 atoms, 75 k-points, bands at 51 k-points): 9 s on 16 vCPUs (AMD EPYC).", "BoltzTraP2, band interpolation and Boltzmann transport (5 atoms, 6 bands, 86 irreducible k-points): 11 s on 4 vCPUs (Intel Xeon).", "BoltzTraP2, band interpolation and search for valleys (5 atoms, 6 bands, 86 irreducible k-points): 8 s on 4 vCPUs (Intel Xeon).", "Together these used 7.9 vCPU-minutes."]}}